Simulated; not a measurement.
{"formula": "C8H18Cl2N2PtS2", "space_group": "P-1", "property": "Bader charges", "method": {"name": "r²SCAN+rVV10, with Bader's analysis of the density", "program": "our DFT code", "known_error": "In our tests on over 100 crystals, our DFT code's and VASP's mean charges of an element differed by 0.01 e in the median, and by about 0.3 e at most, in perchlorates, where our DFT code's match a calculation with all the electrons."}, "notes": ["Sites are numbered by element in the order of the structure's list, and are given only where an element's atoms differ by 0.05 e or more.", "A Bader charge is not an oxidation state: in a salt it's usually smaller, and in an alloy it also counts how the atoms share the space.", "Our own script averages the atoms' charges, and gives any maximum of the density on a bond between two like atoms of a non-metal or metalloid to those atoms.", "The values leave out spin–orbit coupling.", "The remaining notes are on the crystal's structure and ground state.", "In a crystal of molecules, the gap in r²SCAN+rVV10 was typically 35 to 45% narrower than by G₀W₀ in our tests.", "With spin–orbit coupling a gap in r²SCAN+rVV10 is usually too narrow, so it needn't be nearer the real one than the gap without."], "values": {"mean_charges_e": {"N": -1.22, "H": 0.1, "Pt": 0.72, "C": 0.1, "S": 0.14, "Cl": -0.57}, "charges_of_unlike_sites_e": {"H1": 0.06, "H2": 0.08, "H3": 0.08, "H4": 0.45, "H5": 0.02, "H6": 0.03, "H7": 0.45, "H8": 0.06, "H9": 0.02, "H10": 0.07, "H11": 0.07, "H12": 0.07, "H13": 0.03, "H14": 0.06, "H15": 0.07, "H16": 0.07, "H17": 0.04, "H18": 0.03, "C1": -0.03, "C2": 0.56, "C3": 0.0, "C4": 0.56, "C5": -0.1, "C6": -0.03, "C7": -0.12, "C8": -0.02}, "mean_basin_volumes_Å3": {"N": 13.2, "H": 6.1, "Pt": 19.9, "C": 9.4, "S": 25.7, "Cl": 30.5}}, "structure": {"cell": {"a": 8.585, "b": 9.076, "c": 9.881, "alpha": 105.87, "beta": 105.99, "gamma": 95.01}, "sites": [["N", "2i", 0.1186, 0.2628, 0.2053], ["N", "2i", 0.2123, 0.8717, 0.9268], ["H", "2i", 0.0204, 0.4314, 0.6885], ["H", "2i", -0.0084, 0.4826, 0.1302], ["H", "2i", 0.1542, 0.626, 0.2665], ["H", "2i", 0.1751, 0.1814, 0.2445], ["H", "2i", 0.1133, 0.852, 0.6485], ["H", "2i", 0.1568, 0.9847, 0.5574], ["H", "2i", 0.2081, 0.9682, 0.8928], ["H", "2i", 0.2605, 0.1949, 0.4747], ["H", "2i", 0.2157, 0.8006, 0.5139], ["H", "2i", 0.2838, 0.5499, 0.8757], ["H", "2i", 0.3092, 0.6683, 0.0575], ["H", "2i", 0.3658, 0.0702, 0.8051], ["H", "2i", 0.3757, 0.3397, 0.7397], ["H", "2i", 0.4324, 0.2786, 0.4367], ["H", "2i", 0.4637, -0.0036, 0.6733], ["H", "2i", 0.4829, 0.6468, 0.9905], ["H", "2i", 0.5342, 0.2532, 0.6845], ["H", "2i", 0.4656, 0.5465, 0.2899], ["Pt", "2i", 0.0298, 0.8213, 0.0052], ["C", "2i", 0.0612, 0.526, 0.2477], ["C", "2i", 0.1387, 0.4007, 0.2957], ["C", "2i", 0.2044, 0.8955, 0.604], ["C", "2i", 0.3267, 0.7931, 0.9071], ["C", "2i", 0.3544, 0.2984, 0.5082], ["C", "2i", 0.3529, 0.657, 0.9622], ["C", "2i", 0.3706, 0.9649, 0.7215], ["C", "2i", 0.4553, 0.3395, 0.6705], ["S", "2i", 0.2556, 0.4616, 0.482], ["S", "2i", 0.4625, 0.8324, 0.8149], ["Cl", "2i", 0.1854, 0.2461, 0.9118], ["Cl", "2i", 0.2045, 0.9242, 0.2468]], "relaxed_in": "r²SCAN+rVV10", "starting_structure": "a measured one from the Crystallography Open Database"}, "ground_state": {"method": "r²SCAN+rVV10", "program": "our DFT code", "energy_above_hull_meV_per_atom": 178, "magnetic_order": "none"}, "notes_on_the_results": {"notes": ["The remaining notes are on the crystal's structure and ground state.", "Its volume ends 7% smaller than in the measured structure from which it began. The calculation leaves out thermal and zero-point expansion."]}, "run_times": {"this_property": ["Our DFT code, r²SCAN+rVV10 single point with Bader charges (66 atoms, 60 k-points): 67 s on 16 vCPUs (Intel Xeon)."]}}